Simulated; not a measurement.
{"formula": "YbBiO4", "space_group": "P2/c", "property": "relaxed structure and formation energy", "method": {"name": "r²SCAN", "program": "dft", "known_error": "On oxides and halides in our tests, it missed measured formation enthalpies by 0.07 eV per atom and volumes by 1% on average. Its competing phases and elements may have used any of our builds. Put on one zero, their energies agreed within 0.13 meV per atom in nine of ten, but about one magnetic run in fifty ended in another state."}, "notes": ["A learned potential took the relaxation's first steps, and DFT finished it. No distortion of lower symmetry was looked for, except any that an order of spins or orbitals brings, so the crystal may be unstable against one.", "The values with spin–orbit coupling rest on a further run, with no atom moved and the spins started along c. All the others leave it out. In our tests on four compounds of Pb, formation energies lay 0.12 eV per atom below measured enthalpies on average without the coupling, and 0.03 below with it.", "The hull is built from a list of measured and predicted phases of these elements, in the same method. Most of those were relaxed by a learned potential and then loosely by DFT, which in a few left the potential's cell as it was.", "Without spin–orbit coupling, which lowers free atoms of Tl, Pb, Bi and Po, the cohesive energy is too high.", "A label such as O1 counts that element's sites, in the structure's order.", "The formation energy is relative to fcc Yb, rhombohedral Bi and O₂ molecules.", "r²SCAN binds trivalent Yb too weakly, by about 0.6 eV for each Yb atom beyond its usual error, and divalent YbCl₂ by 0.4, in our tests against measurement. It also puts Yb's filled 4f levels too high, which narrows the gap of a compound of divalent Yb or closes it.", "Its two gaps alone don't show whether spin–orbit coupling has inverted the bands.", "Beside the open 4f shell of trivalent Ce, Eu or Yb, the gap in r²SCAN usually opens at the 4f levels, and was 4 to 8 times too narrow in our tests on five oxides.", "With spin–orbit coupling a gap in r²SCAN is usually too narrow, unless the bands are inverted, so it needn't be nearer the real one than the gap without.", "r²SCAN can choose the wrong magnetic order, or give one to a crystal that really has none."], "values": {"formation_energy_eV_per_atom": -2.02, "energy_above_hull_meV_per_atom": 0, "cohesive_energy_eV_per_atom": 4.63, "band_gap_eV": 0.66, "gap_is_direct": true, "least_direct_gap_eV": 0.66, "density_g_per_cm3": 9.73, "volume_Å3_per_atom": 12.69, "magnetic_order": "antiferromagnetic", "kind_of_order_is_decided_in_this_method": true, "net_moment_μB_per_formula_unit": 0.0, "formation_energy_with_spin_orbit_eV_per_atom": -1.965, "band_gap_with_spin_orbit_eV": 0.45, "dimensions_of_bonding": 3, "is_polar": false, "nearest_neighbours_Å": {"Bi–O": 2.04, "Yb–O": 2.29}, "neighbours": {"Yb": "8 O at 2.29 to 2.39 Å", "Bi": "6 O (2 at 2.04, 2 at 2.07 and 2 at 2.43 Å) [2 more O at 2.82 Å]", "O1": "1 Bi at 2.04 Å and 2 Yb at 2.29 and 2.30 Å", "O2": "2 Bi at 2.07 and 2.43 Å and 2 Yb at 2.34 and 2.39 Å"}, "shortest_distances_of_other_pairs_Å": {"Bi–Bi": 3.65, "Yb–Bi": 3.65, "Yb–Yb": 3.75}, "lowest_mixture_of_other_formulas": [{"formula": "Yb6BiO12", "space_group": "R-3", "share_of_atoms": 0.528, "formation_energy_eV_per_atom": -2.95, "structure_is_by_analogy": true}, {"formula": "BiO2", "space_group": "C2/c", "share_of_atoms": 0.417, "formation_energy_eV_per_atom": -1.1, "structure_is_from": "the Materials Project"}, {"formula": "O2", "space_group": "C2/m", "share_of_atoms": 0.056, "formation_energy_eV_per_atom": -0.028, "structure_is_from": "the Materials Project"}], "energy_above_that_mixture_meV_per_atom": -3}, "structure": {"cell": {"a": 5.208, "b": 5.421, "c": 5.402, "beta": 93.16}, "sites": [["Yb", "2e", 0, 0.2397, 0.25], ["Bi", "2f", 0.5, 0.7262, 0.25], ["O", "4g", 0.2433, 0.0505, 0.5603], ["O", "4g", 0.249, 0.4551, 0.973]], "relaxed_in": "r²SCAN", "before_relaxation": {"source": "a guess, made by putting other elements into another crystal's structure, and relaxing or resizing it with learned potentials", "space_group": "P2/c", "cell": {"a": 5.198, "b": 5.415, "c": 5.407, "beta": 92.01}, "sites": [["Yb", "2e", 0, 0.2421, 0.25], ["Bi", "2f", 0.5, 0.733, 0.25], ["O", "4g", 0.2437, 0.0459, 0.5539], ["O", "4g", 0.2472, 0.4584, 0.9697]]}}, "notes_on_the_results": {"notes": ["Through its 8 O, Yb shares edges with 4 Yb and 4 Bi, and corners with 4 Bi. Through its 6 O, Bi shares edges with 4 Yb and 2 Bi, and corners with 4 Yb.", "Another structure of this formula, one built by analogy with a form of PrBiO₄, in space group P2_1/c, lies 1 meV per atom above the crystal, which counts as a tie, and its volume is about 3% larger.", "The relaxed crystal is itself among the listed phases, one built by analogy with a form of YTaO₄.", "The band gap is direct, at Γ. The valence bands are as high at the zone-boundary point k = (0, 0.5, 0), to within 0.01 eV. Here k is in the reciprocal axes of the conventional cell."]}, "run_times": {"relaxation_and_ground_state": ["The learned potential PET-MAD, first guess at the structure, which DFT may not use (12 atoms): 18 s on 4 vCPUs (AMD EPYC).", "r²SCAN single point, 8 runs (12 atoms): from 10 s (90 k-points, light settings) to 28 s (90 k-points, spin-polarised, light settings) on 4 vCPUs (Intel Xeon), summing to 2.6 min.", "r²SCAN single point, 13 runs (spin-polarised): from 6 s (24 atoms, 45 k-points, light settings) to 27 s (12 atoms, 250 k-points) on 16 vCPUs, summing to 2.3 min.", "r²SCAN relaxation (12 atoms, 126 k-points, spin-polarised, 8 steps): 18 s on 16 vCPUs (AMD EPYC).", "r²SCAN single point with band energies, 2 runs (12 atoms, 250 k-points, spin-polarised): 20 s (bands at 19 k-points) and 32 s (bands at 233 k-points) on 16 vCPUs (AMD EPYC).", "r²SCAN single point with band energies (12 atoms, 90 k-points, bands at 10 k-points, spin-polarised): 32 s on 4 vCPUs (Intel Xeon).", "r²SCAN+SOC single point with band energies, 2 runs (12 atoms, 90 k-points): 23 s (bands at 10 k-points) and 26 s (with a search for the band edges over many further k-points) on 16 vCPUs (AMD EPYC).", "Together these used 82 vCPU-minutes."]}}